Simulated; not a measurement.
{"formula": "Co9Si4B2", "space_group": "I-42m", "property": "Bader charges", "method": {"name": "r²SCAN, with Bader's analysis of the density", "program": "our DFT code", "known_error": "In our tests on over 100 crystals, our DFT code's and VASP's mean charges of an element differed by 0.01 e in the median, and by about 0.3 e at most, in perchlorates, where our DFT code's match a calculation with all the electrons."}, "notes": ["Sites are numbered by element in the order of the structure's list, and are given only where an element's atoms differ by 0.05 e or more.", "A Bader charge is not an oxidation state: in a salt it's usually smaller, and in an alloy it also counts how the atoms share the space.", "Our own script averages the atoms' charges, and gives any maximum of the density on a bond between two like atoms of a non-metal or metalloid to those atoms.", "Electrons between the atoms, as in an electride, count as an atom's unless the density has a maximum there.", "The remaining notes are on the crystal's structure and ground state.", "r²SCAN can give a metal moments that are too large, or that the real one lacks, and can choose the wrong order."], "values": {"mean_charges_e": {"Co": -0.16, "Si": 0.51, "B": -0.29}, "charges_of_unlike_sites_e": {"Co1": -0.51, "Co2": -0.12}, "mean_basin_volumes_Å3": {"Co": 10.3, "Si": 10.6, "B": 6.8}}, "structure": {"cell": {"a": 8.479, "c": 4.151}, "sites": [["Co", "2a", 0, 0, 0], ["Co", "16j", 0.0774, 0.2947, 0.2437], ["Si", "8i", 0.1553, 0.1553, 0.7068], ["B", "4c", 0, 0.5, 0]], "relaxed_in": "r²SCAN", "starting_structure": "a calculated one, made by putting other elements into a structure from the Materials Project or the Crystallography Open Database and relaxing it with the learned potential PET-OMat"}, "ground_state": {"method": "r²SCAN", "program": "our DFT code", "energy_above_hull_meV_per_atom": 0, "magnetic_order": "ferromagnetic"}, "run_times": {"this_property": ["Our DFT code, r²SCAN single point with Bader charges (15 atoms, 648 k-points, spin-polarised): 64 s on 16 vCPUs (AMD EPYC)."]}}